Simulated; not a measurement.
{"formula": "Ba3RhZn2", "space_group": "Pnma", "property": "orbital make-up of the electronic states", "method": {"name": "r²SCAN, with Löwdin's projections of the states", "program": "our DFT code", "known_error": "In our tests on 61 crystals, our DFT code and VASP agreed within 0.05 eV on a centre and 1 point on a share nine times in ten, but another choice of orbitals often changes a share by 10 to 60% of itself, and typically moves a centre by 0.1 eV, or by 0.3 for an early metal's d and 0.7 for a metal's p."}, "notes": ["Our DFT code projects the states on free atoms' orbitals, made orthogonal by Löwdin's method, and our own script averages over energy, so counts and shares are approximate.", "A shell's centre is the mean energy of the middle 80% of its filled states, over all its element's atoms, and its marks are the means around their 10% and 90% points. Its count includes its share of the bonds, so a formally empty shell has one too.", "In our tests against measurement (in arXiv:1505.05245 and arXiv:2007.11150), r²SCAN put the d states of Zn and Cd 1.6 to 3.2 eV too high.", "Energies are from the Fermi level, and states are counted down to −12 eV, or −17 for Ba 5p and Zn 3d. A shell may have gaps between its marks, so its centre is a mean and needn't be a level. Weight in a distant band can pull a mark far out, and the centre too.", "Densities of states are of both spins, and are converged to about 5%, except beside narrow peaks and in dips. Those at the Fermi level are averaged over about 0.1 eV, so beside a steep edge they take in its tail.", "The rest of the states lies in shells that aren't named, such as most elements' outer s, or in no orbital, as between the atoms. Most metals' empty p shells aren't projected on, so their neighbours' counts and shares take in part of that weight.", "The empty d shell of Ba is projected on for the shares, and not for the counts.", "The d shell of Ba is wide enough to take in part of the neighbours' states, so its weight at the Fermi level can be too high.", "These states are calculated without spin–orbit coupling, which would split Ba 5p."], "values": {"filled_shells": {"Ba 5p": {"electrons_per_atom": 6.0, "centre_eV": -14.31, "lower_mark_eV": -14.6, "upper_mark_eV": -14.0}, "Rh 4d": {"electrons_per_atom": 9.0, "centre_eV": -1.98, "lower_mark_eV": -2.8, "upper_mark_eV": -1.4}, "Zn 3d": {"electrons_per_atom": 10.0, "centre_eV": -7.36, "lower_mark_eV": -7.5, "upper_mark_eV": -7.3}}, "states_at_the_fermi_level_per_eV_per_atom": 0.77, "mean_states_per_eV_per_atom_in_ranges_from_the_fermi_level": {"−1.5 to 0 eV": 0.53, "−0.3 to 0 eV": 0.53, "0 to 0.3 eV": 0.96, "0 to 1.5 eV": 1.16}, "shares_at_the_fermi_level_percent": {"Ba 5d": 59, "Rh 4d": 9, "the rest": 31}, "states_at_the_fermi_level_per_eV_per_atom_of_its_element": {"Ba 5d": 0.91, "Rh 4d": 0.44, "Zn 3d": 0.008}}, "structure": {"cell": {"a": 13.503, "b": 4.478, "c": 13.613}, "sites": [["Ba", "4c", 0.0679, 0.25, 0.1293], ["Ba", "4c", 0.2135, 0.25, 0.801], ["Ba", "4c", 0.3895, 0.25, 0.0572], ["Rh", "4c", 0.1314, 0.25, 0.3699], ["Zn", "4c", 0.2832, 0.25, 0.4849], ["Zn", "4c", 0.4515, 0.25, 0.8225]], "relaxed_in": "r²SCAN", "starting_structure": "a calculated one from the Alexandria database"}, "ground_state": {"method": "r²SCAN", "program": "our DFT code", "energy_above_hull_meV_per_atom": 28, "magnetic_order": "none"}, "notes_on_the_results": {"notes": ["Within 1.5 eV of the Fermi level the density of states, per eV and atom and averaged over about 0.1 eV, is highest (1.55) at +1.15 eV. Within 1.5 eV of the Fermi level it is lowest (0.20) at −0.95 eV."]}, "run_times": {"this_property": ["Our DFT code, r²SCAN single point with density of states, 2 runs (24 atoms, 72 k-points, 375-point k-mesh for the density of states): 2.2 min each on 16 vCPUs (AMD EPYC).", "Of these, the runs added for the analysis of the shells (methods run: r²SCAN) used 35 vCPU-minutes.", "Of these, the runs added for the analysis of the Fermi level (methods run: r²SCAN) used 35 vCPU-minutes.", "A calculation may also rest on runs that weren't added for it."]}}